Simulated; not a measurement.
{"formula": "NbCoZn2", "space_group": "F-43m", "property": "plasma frequency and Fermi velocity", "method": {"name": "r²SCAN", "program": "The DFT code and BoltzTraP2 26.3.1", "known_error": "In our tests on 28 metals, its plasma frequencies missed the measured ones by 13% in the median and were mostly too high, most of all in the magnets Fe and FeSn, at 1.7 and 2.6 times the measured."}, "notes": ["BoltzTraP2 interpolated the bands from 512 irreducible k-points. The sums over the Fermi surface are at 300 K, without spin–orbit coupling, averaged over magnetic domains. The plasma frequency is Drude's, unscreened. All electrons are taken to have one mean free path λ, which isn't calculated. Correlations that make electrons heavier are left out.", "These are the figures of the magnetic order that is given, and can change much with that order.", "The remaining notes are on the crystal's structure and ground state.", "r²SCAN puts the magnetic metals Cr, Fe and Co too low in energy beside many of their compounds, so one that has been made can seem unstable, most of all where that element is among its competing phases."], "caution": "Some of these results are doubtful; see the notes after them.", "values": {"plasma_frequency_eV": 0.69, "rms_fermi_velocity_1e5_m_per_s": 1.79, "resistivity_times_mean_free_path_1e-16_ohm_m2": 205}, "structure": {"cell": {"a": 6.021}, "sites": [["Nb", "4a", 0, 0, 0], ["Co", "4c", 0.25, 0.25, 0.25], ["Zn", "4b", 0.5, 0.5, 0.5], ["Zn", "4d", 0.75, 0.75, 0.75]], "relaxed_in": "r²SCAN", "starting_structure": "a calculated one from the Open Quantum Materials Database"}, "ground_state": {"method": "r²SCAN", "program": "dft", "energy_above_hull_meV_per_atom": 130, "magnetic_order": "antiferromagnetic"}, "notes_on_the_results": {"notes": ["On their own k-mesh, these sums have 0.079 states per eV and atom at the Fermi level.", "In this method it has few carriers, whose number rests on a slight overlap of the bands, so these figures are only rough.", "The remaining notes are on the crystal's structure and ground state.", "Only some starts reach its moments, and DFT often gives such a metal moments that the real one lacks, so this one's may not be real.", "In its magnetic order, a distortion strains the crystal by up to 0.3%, which is averaged out in the structure that is given."]}, "run_times": {"this_property": ["r²SCAN single point with band energies, 5 runs (8 atoms, 864 k-points, spin-polarised): from 16 s (bands at 98 k-points) to 32 s (bands at 320 k-points) on 16 vCPUs, summing to 1.9 min.", "BoltzTraP2, band interpolation and Boltzmann transport, 3 runs (8 atoms, 6 bands): from 3 s (98 irreducible k-points) to 5 s (512 irreducible k-points) on 4 vCPUs (AMD EPYC), summing to 11 s.", "Together these used 32 vCPU-minutes."]}}